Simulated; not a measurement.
{"formula": "SrCO3", "space_group": "Pnma", "property": "relaxed structure and ground state", "method": {"name": "optB88-vdW", "program": "VASP 6.6.1", "in_general": "The crystal is relaxed with density functional theory in VASP, a plane-wave PAW code, using optB88-vdW, a nonlocal van der Waals functional, with spin. DFT starts from a learned potential's guess (PET-MAD or PET-OMat) where that lies near the starting structure, and from the starting structure too where the guess goes far. A few collinear magnetic orders are tried wherever a moment survives, and the relaxation keeps the starting symmetry unless such an order lowers it. All this is at 0 K, for perfectly ordered crystals, without zero-point energy, spin–orbit coupling or a Hubbard U. VASP gives the energies, forces and stresses, and our own optimiser moves the atoms and the cell, with the stress corrected for the finite cutoff."}, "values": {"volume_Å3_per_atom": 12.94, "density_g_per_cm3": 3.79, "formation_energy_eV_per_atom": -2.486, "band_gap_eV": 4.46, "least_direct_gap_eV": 4.48, "magnetic_order": "none"}, "structure": {"cell": {"a": 5.984, "b": 5.134, "c": 8.424}, "sites": [["Sr", "4c", 0.2426, 0.25, 0.0835], ["C", "4c", 0.0881, 0.25, 0.7403], ["O", "4c", 0.0989, 0.25, 0.5868], ["O", "8d", 0.0884, 0.0313, 0.8178]], "relaxed_in": "optB88-vdW", "starting_structure": "a measured one from the Crystallography Open Database", "before_relaxation": {"space_group": "Pnma", "cell": {"a": 6.02, "b": 5.093, "c": 8.376}, "sites": [["Sr", "4c", 0.2417, 0.25, 0.0841], ["C", "4c", 0.08, 0.25, 0.742], ["O", "4c", 0.095, 0.25, 0.587], ["O", "8d", 0.088, 0.031, 0.819]]}}, "measured": ["Measured at an unlisted temperature: a = 6.020 Å, b = 5.093 Å and c = 8.376 Å (Pannhorst and Löhn, Zeitschrift für Kristallographie 131, 455, 1970; COD 9008198). The relaxed volume is 0.8% larger. In the measured cell, the relaxed fractional coordinates put every atom within 0.06 Å of its measured place."], "notes_on_the_results": {"notes": ["Relaxed SrCO₃: space group Pnma, 20 atoms in the primitive cell, 12.94 Å³ per atom, 3.79 g/cm³", "Neighbours: Sr has 9 O at 2.57 to 2.74 Å. C has 3 O (1 at 1.29 and 2 at 1.30 Å). O1 has 1 C at 1.29 Å and 3 Sr (1 at 2.57 and 2 at 2.74 Å). O2 has 1 C at 1.30 Å and 3 Sr (1 at 2.59, 1 at 2.65 and 1 at 2.67 Å). The shortest Sr–C distance is 3.04 Å.", "Formation energy: −2.486 eV per atom, from fcc Sr (space group Fm-3m), graphite (space group P6_3/mmc) and O₂ molecules.", "Magnetism: no moments survive from a start with parallel spins.", "Band gap (optB88-vdW): 4.46 eV, indirect, from the zone-boundary point k = (0.5, 0, 0) to Γ. The least direct gap is 4.48 eV, at Γ. Here k is in the reciprocal axes of the conventional cell."]}, "run_times": {"this_calculation": ["VASP, optB88-vdW single point, 2 runs (20 atoms): 80 s (24 k-points, spin-polarised, light settings) and 1.8 min (90 k-points) on 32 vCPUs (AMD EPYC).", "The learned potential PET-OMat, finite-difference Hessian to precondition DFT's relaxation (20 atoms): 15 s on 4 vCPUs (Intel Xeon).", "VASP, optB88-vdW relaxation (20 atoms, 24 k-points, 3 steps): 2.3 min on 32 vCPUs (Intel Xeon).", "VASP, optB88-vdW single point with band energies (20 atoms, 36 k-points, bands at 86 k-points): 11 min on 32 vCPUs (AMD EPYC).", "Together these used 8.6 vCPU-hours."]}}